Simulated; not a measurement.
{"formula": "K2SbAs", "space_group": "Amm2", "property": "band gap", "method": {"name": "HSE06, without phonons or spin–orbit coupling, but for the values that name the coupling", "program": "dft", "known_error": "In our tests HSE06 closed several narrow gaps, of up to 0.3 eV, and an optical one of 0.75 eV. A zero can also be false where the real crystal has a lower symmetry."}, "values": {"band_gap_eV": 0.0, "band_gap_with_spin_orbit_eV": 0.0}, "structure": {"cell": {"a": 4.159, "b": 5.483, "c": 11.888}, "sites": [["K", "2a", 0, 0, 0], ["K", "2b", 0.5, 0, 0.2694], ["Sb", "2a", 0, 0, 0.6992], ["As", "2b", 0.5, 0, 0.5547]], "relaxed_in": "r²SCAN+rVV10", "starting_structure": "a calculated one from the Alexandria database"}, "ground_state": {"method": "r²SCAN+rVV10", "program": "dft", "energy_above_hull_meV_per_atom": 51, "band_gap_eV": 0.0, "band_gap_with_spin_orbit_eV": 0.0, "magnetic_order": "none"}, "notes_on_the_results": {"notes": ["The valence and conduction bands overlap, by at least 0.18 eV.", "When HSE06 is made self-consistent with spin–orbit coupling, any gap is still under 0.05 eV."]}, "run_times": {"this_property": ["HSE06 single point with band energies (4 atoms, 175 k-points, bands at 7 k-points): 27 s on 16 vCPUs (Intel Xeon).", "HSE06+SOC single point with band energies (4 atoms, 175 k-points, bands at 2 k-points): 6.6 min on 16 vCPUs (Intel Xeon).", "Together these used 1.9 vCPU-hours."]}}